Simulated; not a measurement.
{"series": "A free film of monoclinic (P2₁/c) ZrO2 with (-111) faces, 6 layers of cations thick, at its crystal's own lattice, with both faces ended alike, doped with 1 × (2 La for Zr and 1 O vacancy) in the cell", "what_changes": "the ending", "about": "These values are gathered from the members' own records, and the series may have further members that aren't given here. A pair of members is compared in the methods that have both. The methods disagree on it if two put it in opposite orders, each by more than any stated margin, and it's otherwise too close to tell if one is within that margin. Signs are counted likewise. A percentage is null where the mean size is within the margin. Agreement between methods doesn't show that they're right.", "quantities": [{"quantity": "the segregation energy from the middle to the top layer, in eV for each atom of the first-named dopant", "methods_and_checks": ["Single points, in VASP unless another code is named, on r²SCAN+rVV10 structures that the learned potential PET-MAD searched, at 0 K with static nuclei. One-shot HSE06 is HSE06's energy and levels on r²SCAN+rVV10's orbitals, without self-consistency. Each member is in the lowest form that was found to keep its phase and its dopants' depth, and their sites in those needn't be alike. r²SCAN+rVV10's segregation energies, against 4 estimated from annealed surfaces (Y in ZrO2 and Al2O3, Ca in MgO and Mg in Al2O3): 143% off on average (our mark is 50%), and 3 are too large in size; 4 of 4 have the right sign. This missed our marks. Their trends across dopants, and the solution energies, are unchecked. A search with twice the effort, from another seed, found a lower form, by over 0.05 eV a cell, in 3 of 35 of the dopants' depths that keep their phase. The largest gain was 1.05 eV a cell, or 70% of their mean solution energy."], "members": [{"member": "bare", "note": "Its record lists doubts. With the dopants in the second layer, the O vacancy has ended at or partly at the top face, so the values there include its own segregation.", "r²SCAN+rVV10": -1.388, "r²SCAN": -1.409, "PBEsol": -1.345, "LDA": -1.367, "one-shot HSE06": -1.468}, {"member": "2 × (H2O taken up) on each face", "note": "Its record lists doubts.", "r²SCAN+rVV10": -1.087, "r²SCAN": -1.113, "PBEsol": -1.042, "LDA": -1.028, "one-shot HSE06": -1.158}], "agreement": {"margin": 0.03, "all methods": {"on_each_member's_sign": {"agree": 2, "disagree": 0}, "on_each_pair's_order": {"agree": 1, "disagree": 0}}, "r²SCAN against r²SCAN+rVV10": {"on_each_member's_sign": {"agree": 2, "disagree": 0}, "on_each_pair's_order": {"agree": 1, "disagree": 0}, "mean_difference": -0.0235, "mean_absolute_difference_as_percent_of_the_mean_size": 1.9, "mean_absolute_difference_in_changes_between_members_as_percent_of_their_mean_size": 1.7}, "PBEsol against r²SCAN+rVV10": {"on_each_member's_sign": {"agree": 2, "disagree": 0}, "on_each_pair's_order": {"agree": 1, "disagree": 0}, "mean_difference": 0.044, "mean_absolute_difference_as_percent_of_the_mean_size": 3.6, "mean_absolute_difference_in_changes_between_members_as_percent_of_their_mean_size": 0.7}, "LDA against r²SCAN+rVV10": {"on_each_member's_sign": {"agree": 2, "disagree": 0}, "on_each_pair's_order": {"agree": 1, "disagree": 0}, "mean_difference": 0.04, "mean_absolute_difference_as_percent_of_the_mean_size": 3.2, "mean_absolute_difference_in_changes_between_members_as_percent_of_their_mean_size": 12.6}, "one-shot HSE06 against r²SCAN+rVV10": {"on_each_member's_sign": {"agree": 2, "disagree": 0}, "on_each_pair's_order": {"agree": 1, "disagree": 0}, "mean_difference": -0.0755, "mean_absolute_difference_as_percent_of_the_mean_size": 6.1, "mean_absolute_difference_in_changes_between_members_as_percent_of_their_mean_size": 3.0}}}, {"quantity": "the segregation energy from the middle to the second layer, in eV for each atom of the first-named dopant", "methods_and_checks": ["Single points, in VASP unless another code is named, on r²SCAN+rVV10 structures that the learned potential PET-MAD searched, at 0 K with static nuclei. One-shot HSE06 is HSE06's energy and levels on r²SCAN+rVV10's orbitals, without self-consistency. Each member is in the lowest form that was found to keep its phase and its dopants' depth, and their sites in those needn't be alike. r²SCAN+rVV10's segregation energies, against 4 estimated from annealed surfaces (Y in ZrO2 and Al2O3, Ca in MgO and Mg in Al2O3): 143% off on average (our mark is 50%), and 3 are too large in size; 4 of 4 have the right sign. This missed our marks. Their trends across dopants, and the solution energies, are unchecked. A search with twice the effort, from another seed, found a lower form, by over 0.05 eV a cell, in 3 of 35 of the dopants' depths that keep their phase. The largest gain was 1.05 eV a cell, or 70% of their mean solution energy."], "members": [{"member": "bare", "note": "Its record lists doubts. With the dopants in the second layer, the O vacancy has ended at or partly at the top face, so the values there include its own segregation.", "r²SCAN+rVV10": -0.372, "r²SCAN": -0.344, "PBEsol": -0.39, "LDA": -0.481, "one-shot HSE06": -0.396}, {"member": "2 × (H2O taken up) on each face", "note": "Its record lists doubts.", "r²SCAN+rVV10": -0.17, "r²SCAN": -0.195, "PBEsol": -0.237, "LDA": -0.253, "one-shot HSE06": -0.264}], "agreement": {"margin": 0.03, "all methods": {"on_each_member's_sign": {"agree": 2, "disagree": 0}, "on_each_pair's_order": {"agree": 1, "disagree": 0}}, "r²SCAN against r²SCAN+rVV10": {"on_each_member's_sign": {"agree": 2, "disagree": 0}, "on_each_pair's_order": {"agree": 1, "disagree": 0}, "mean_difference": 0.0015, "mean_absolute_difference_as_percent_of_the_mean_size": 9.8, "mean_absolute_difference_in_changes_between_members_as_percent_of_their_mean_size": 26.2}, "PBEsol against r²SCAN+rVV10": {"on_each_member's_sign": {"agree": 2, "disagree": 0}, "on_each_pair's_order": {"agree": 1, "disagree": 0}, "mean_difference": -0.0425, "mean_absolute_difference_as_percent_of_the_mean_size": 15.7, "mean_absolute_difference_in_changes_between_members_as_percent_of_their_mean_size": 24.3}, "LDA against r²SCAN+rVV10": {"on_each_member's_sign": {"agree": 2, "disagree": 0}, "on_each_pair's_order": {"agree": 1, "disagree": 0}, "mean_difference": -0.096, "mean_absolute_difference_as_percent_of_the_mean_size": 35.4, "mean_absolute_difference_in_changes_between_members_as_percent_of_their_mean_size": 12.9}, "one-shot HSE06 against r²SCAN+rVV10": {"on_each_member's_sign": {"agree": 2, "disagree": 0}, "on_each_pair's_order": {"agree": 1, "disagree": 0}, "mean_difference": -0.059, "mean_absolute_difference_as_percent_of_the_mean_size": 21.8, "mean_absolute_difference_in_changes_between_members_as_percent_of_their_mean_size": 34.7}}}, {"quantity": "the segregation energy from the second to the top layer, in eV for each atom of the first-named dopant", "methods_and_checks": ["Single points, in VASP unless another code is named, on r²SCAN+rVV10 structures that the learned potential PET-MAD searched, at 0 K with static nuclei. One-shot HSE06 is HSE06's energy and levels on r²SCAN+rVV10's orbitals, without self-consistency. Each member is in the lowest form that was found to keep its phase and its dopants' depth, and their sites in those needn't be alike. r²SCAN+rVV10's segregation energies, against 4 estimated from annealed surfaces (Y in ZrO2 and Al2O3, Ca in MgO and Mg in Al2O3): 143% off on average (our mark is 50%), and 3 are too large in size; 4 of 4 have the right sign. This missed our marks. Their trends across dopants, and the solution energies, are unchecked. A search with twice the effort, from another seed, found a lower form, by over 0.05 eV a cell, in 3 of 35 of the dopants' depths that keep their phase. The largest gain was 1.05 eV a cell, or 70% of their mean solution energy."], "members": [{"member": "bare", "note": "Its record lists doubts. With the dopants in the second layer, the O vacancy has ended at or partly at the top face, so the values there include its own segregation.", "r²SCAN+rVV10": -1.016, "r²SCAN": -1.065, "PBEsol": -0.956, "LDA": -0.886, "one-shot HSE06": -1.073}, {"member": "2 × (H2O taken up) on each face", "note": "Its record lists doubts.", "r²SCAN+rVV10": -0.917, "r²SCAN": -0.917, "PBEsol": -0.806, "LDA": -0.774, "one-shot HSE06": -0.894}], "agreement": {"margin": 0.03, "all methods": {"on_each_member's_sign": {"agree": 2, "disagree": 0}, "on_each_pair's_order": {"agree": 1, "disagree": 0}}, "r²SCAN against r²SCAN+rVV10": {"on_each_member's_sign": {"agree": 2, "disagree": 0}, "on_each_pair's_order": {"agree": 1, "disagree": 0}, "mean_difference": -0.0245, "mean_absolute_difference_as_percent_of_the_mean_size": 2.5, "mean_absolute_difference_in_changes_between_members_as_percent_of_their_mean_size": 49.5}, "PBEsol against r²SCAN+rVV10": {"on_each_member's_sign": {"agree": 2, "disagree": 0}, "on_each_pair's_order": {"agree": 1, "disagree": 0}, "mean_difference": 0.0855, "mean_absolute_difference_as_percent_of_the_mean_size": 8.8, "mean_absolute_difference_in_changes_between_members_as_percent_of_their_mean_size": 51.5}, "LDA against r²SCAN+rVV10": {"on_each_member's_sign": {"agree": 2, "disagree": 0}, "on_each_pair's_order": {"agree": 1, "disagree": 0}, "mean_difference": 0.137, "mean_absolute_difference_as_percent_of_the_mean_size": 14.1, "mean_absolute_difference_in_changes_between_members_as_percent_of_their_mean_size": 13.1}, "one-shot HSE06 against r²SCAN+rVV10": {"on_each_member's_sign": {"agree": 2, "disagree": 0}, "on_each_pair's_order": {"agree": 1, "disagree": 0}, "mean_difference": -0.017, "mean_absolute_difference_as_percent_of_the_mean_size": 4.1, "mean_absolute_difference_in_changes_between_members_as_percent_of_their_mean_size": 80.8}}}, {"quantity": "the solution energy in the middle, against the dopants' and the host's own compounds, in eV for each atom of the first-named dopant", "methods_and_checks": ["Single points, in VASP unless another code is named, on r²SCAN+rVV10 structures that the learned potential PET-MAD searched, at 0 K with static nuclei. One-shot HSE06 is HSE06's energy and levels on r²SCAN+rVV10's orbitals, without self-consistency. Each member is in the lowest form that was found to keep its phase and its dopants' depth, and their sites in those needn't be alike. r²SCAN+rVV10's segregation energies, against 4 estimated from annealed surfaces (Y in ZrO2 and Al2O3, Ca in MgO and Mg in Al2O3): 143% off on average (our mark is 50%), and 3 are too large in size; 4 of 4 have the right sign. This missed our marks. Their trends across dopants, and the solution energies, are unchecked. A search with twice the effort, from another seed, found a lower form, by over 0.05 eV a cell, in 3 of 35 of the dopants' depths that keep their phase. The largest gain was 1.05 eV a cell, or 70% of their mean solution energy."], "members": [{"member": "bare", "note": "Its record lists doubts. With the dopants in the second layer, the O vacancy has ended at or partly at the top face, so the values there include its own segregation.", "r²SCAN+rVV10": 0.906, "r²SCAN": 0.933, "PBEsol": 0.822, "LDA": 0.757, "one-shot HSE06": 0.909}, {"member": "2 × (H2O taken up) on each face", "note": "Its record lists doubts.", "r²SCAN+rVV10": 0.88, "r²SCAN": 0.91, "PBEsol": 0.788, "LDA": 0.716, "one-shot HSE06": 0.891}], "agreement": {"margin": 0.03, "all methods": {"on_each_member's_sign": {"agree": 2, "disagree": 0}, "on_each_pair's_order": {"agree": 0, "disagree": 0, "too_close_to_tell": 1}}, "r²SCAN against r²SCAN+rVV10": {"on_each_member's_sign": {"agree": 2, "disagree": 0}, "on_each_pair's_order": {"agree": 0, "disagree": 0, "too_close_to_tell": 1}, "mean_difference": 0.0285, "mean_absolute_difference_as_percent_of_the_mean_size": 3.2, "mean_absolute_difference_in_changes_between_members_as_percent_of_their_mean_size": null}, "PBEsol against r²SCAN+rVV10": {"on_each_member's_sign": {"agree": 2, "disagree": 0}, "on_each_pair's_order": {"agree": 0, "disagree": 0, "too_close_to_tell": 1}, "mean_difference": -0.088, "mean_absolute_difference_as_percent_of_the_mean_size": 9.9, "mean_absolute_difference_in_changes_between_members_as_percent_of_their_mean_size": null}, "LDA against r²SCAN+rVV10": {"on_each_member's_sign": {"agree": 2, "disagree": 0}, "on_each_pair's_order": {"agree": 0, "disagree": 0, "too_close_to_tell": 1}, "mean_difference": -0.157, "mean_absolute_difference_as_percent_of_the_mean_size": 17.5, "mean_absolute_difference_in_changes_between_members_as_percent_of_their_mean_size": null}, "one-shot HSE06 against r²SCAN+rVV10": {"on_each_member's_sign": {"agree": 2, "disagree": 0}, "on_each_pair's_order": {"agree": 0, "disagree": 0, "too_close_to_tell": 1}, "mean_difference": 0.007, "mean_absolute_difference_as_percent_of_the_mean_size": 0.8, "mean_absolute_difference_in_changes_between_members_as_percent_of_their_mean_size": null}}}, {"quantity": "the solution energy in the top layer, against the dopants' and the host's own compounds, in eV for each atom of the first-named dopant", "methods_and_checks": ["Single points, in VASP unless another code is named, on r²SCAN+rVV10 structures that the learned potential PET-MAD searched, at 0 K with static nuclei. One-shot HSE06 is HSE06's energy and levels on r²SCAN+rVV10's orbitals, without self-consistency. Each member is in the lowest form that was found to keep its phase and its dopants' depth, and their sites in those needn't be alike. r²SCAN+rVV10's segregation energies, against 4 estimated from annealed surfaces (Y in ZrO2 and Al2O3, Ca in MgO and Mg in Al2O3): 143% off on average (our mark is 50%), and 3 are too large in size; 4 of 4 have the right sign. This missed our marks. Their trends across dopants, and the solution energies, are unchecked. A search with twice the effort, from another seed, found a lower form, by over 0.05 eV a cell, in 3 of 35 of the dopants' depths that keep their phase. The largest gain was 1.05 eV a cell, or 70% of their mean solution energy."], "members": [{"member": "bare", "note": "Its record lists doubts. With the dopants in the second layer, the O vacancy has ended at or partly at the top face, so the values there include its own segregation.", "r²SCAN+rVV10": -0.482, "r²SCAN": -0.475, "PBEsol": -0.524, "LDA": -0.61, "one-shot HSE06": -0.559}, {"member": "2 × (H2O taken up) on each face", "note": "Its record lists doubts.", "r²SCAN+rVV10": -0.207, "r²SCAN": -0.203, "PBEsol": -0.255, "LDA": -0.312, "one-shot HSE06": -0.267}], "agreement": {"margin": 0.03, "all methods": {"on_each_member's_sign": {"agree": 2, "disagree": 0}, "on_each_pair's_order": {"agree": 1, "disagree": 0}}, "r²SCAN against r²SCAN+rVV10": {"on_each_member's_sign": {"agree": 2, "disagree": 0}, "on_each_pair's_order": {"agree": 1, "disagree": 0}, "mean_difference": 0.0055, "mean_absolute_difference_as_percent_of_the_mean_size": 1.6, "mean_absolute_difference_in_changes_between_members_as_percent_of_their_mean_size": 1.1}, "PBEsol against r²SCAN+rVV10": {"on_each_member's_sign": {"agree": 2, "disagree": 0}, "on_each_pair's_order": {"agree": 1, "disagree": 0}, "mean_difference": -0.045, "mean_absolute_difference_as_percent_of_the_mean_size": 13.1, "mean_absolute_difference_in_changes_between_members_as_percent_of_their_mean_size": 2.2}, "LDA against r²SCAN+rVV10": {"on_each_member's_sign": {"agree": 2, "disagree": 0}, "on_each_pair's_order": {"agree": 1, "disagree": 0}, "mean_difference": -0.117, "mean_absolute_difference_as_percent_of_the_mean_size": 33.8, "mean_absolute_difference_in_changes_between_members_as_percent_of_their_mean_size": 8.4}, "one-shot HSE06 against r²SCAN+rVV10": {"on_each_member's_sign": {"agree": 2, "disagree": 0}, "on_each_pair's_order": {"agree": 1, "disagree": 0}, "mean_difference": -0.0685, "mean_absolute_difference_as_percent_of_the_mean_size": 19.9, "mean_absolute_difference_in_changes_between_members_as_percent_of_their_mean_size": 6.2}}}, {"quantity": "the change in the top's vacuum level over the bottom's, with the dopants in the top layer, in eV", "methods_and_checks": [{"for": ["bare"], "about": "Single points, in VASP unless another code is named, on r²SCAN+rVV10 structures that the learned potential PET-MAD searched, at 0 K with static nuclei. One-shot HSE06 is HSE06's energy and levels on r²SCAN+rVV10's orbitals, without self-consistency. Each member is in the lowest form that was found to keep its phase and its dopants' depth, and their sites in those needn't be alike. It hasn't been checked against measurements. A search with twice the effort, from another seed, found a lower form, by over 0.05 eV a cell, in 3 of 35 of the dopants' depths that keep their phase. The largest gain was 1.05 eV a cell, or 70% of their mean solution energy. A doped film often has several nearly tied forms, and which is lowest can change the vacuum's step by 1 eV, or as much as its whole size."}, {"for": ["2 × (H2O taken up) on each face"], "about": "Single points, in VASP unless another code is named, on r²SCAN+rVV10 structures that the learned potential PET-MAD searched, at 0 K with static nuclei. One-shot HSE06 is HSE06's energy and levels on r²SCAN+rVV10's orbitals, without self-consistency. Each member is in the lowest form that was found to keep its phase and its dopants' depth, and their sites in those needn't be alike. It hasn't been checked against measurements. A search with twice the effort, from another seed, found a lower form, by over 0.05 eV a cell, in 3 of 35 of the dopants' depths that keep their phase. The largest gain was 1.05 eV a cell, or 70% of their mean solution energy. With hydrogen on the faces, the levels depend on which of several nearly tied arrangements is lowest. In 33 of our first 94 watered films with several forms, those within 0.1 eV of each other differed by over 0.5 eV in the vacuum's step, and by up to 1.9 eV, or 30% of an ionisation energy. A doped film often has several nearly tied forms, and which is lowest can change the vacuum's step by 1 eV, or as much as its whole size."}], "members": [{"member": "bare", "note": "Its record lists doubts. With the dopants in the second layer, the O vacancy has ended at or partly at the top face, so the values there include its own segregation.", "r²SCAN+rVV10": -1.5, "r²SCAN": -1.51, "PBEsol": -1.45, "LDA": -1.46}, {"member": "2 × (H2O taken up) on each face", "note": "Its record lists doubts.", "r²SCAN+rVV10": -0.33, "r²SCAN": -0.34, "PBEsol": -0.31, "LDA": -0.29}], "agreement": {"margin": 0.05, "all methods": {"on_each_member's_sign": {"agree": 2, "disagree": 0}, "on_each_pair's_order": {"agree": 1, "disagree": 0}}, "r²SCAN against r²SCAN+rVV10": {"on_each_member's_sign": {"agree": 2, "disagree": 0}, "on_each_pair's_order": {"agree": 1, "disagree": 0}, "mean_difference": -0.01, "mean_absolute_difference_as_percent_of_the_mean_size": 1.1, "mean_absolute_difference_in_changes_between_members_as_percent_of_their_mean_size": 0.0}, "PBEsol against r²SCAN+rVV10": {"on_each_member's_sign": {"agree": 2, "disagree": 0}, "on_each_pair's_order": {"agree": 1, "disagree": 0}, "mean_difference": 0.035, "mean_absolute_difference_as_percent_of_the_mean_size": 3.8, "mean_absolute_difference_in_changes_between_members_as_percent_of_their_mean_size": 2.6}, "LDA against r²SCAN+rVV10": {"on_each_member's_sign": {"agree": 2, "disagree": 0}, "on_each_pair's_order": {"agree": 1, "disagree": 0}, "mean_difference": 0.04, "mean_absolute_difference_as_percent_of_the_mean_size": 4.4, "mean_absolute_difference_in_changes_between_members_as_percent_of_their_mean_size": 0.0}}}]}